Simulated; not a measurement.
{"formula": "K2UPuO6", "space_group": "Fm-3m", "property": "band gap", "method": {"name": "HSE06, without phonons or spin–orbit coupling", "program": "dft", "known_error": "We have no test on such magnets, and in our tests on four magnetic dioxides of actinides HSE06 missed the measured gap by 0.3 eV on average."}, "notes": ["The least direct gap is taken within one spin.", "HSE06 with spin–orbit coupling isn't set up here for magnets.", "Spin–orbit coupling, which is left out, splits a partly filled f shell, and may change this gap markedly.", "The remaining notes are on the crystal's structure and ground state.", "A partly filled 5f shell has several states in r²SCAN, and a calculation can end in one that is up to 0.1 eV per atom above the lowest, with another gap and another ranking of the magnetic orders.", "r²SCAN puts the filled 5f levels of plutonium too high and the empty ones too low, so the real gap may be much wider than r²SCAN's, as it was by 1.5 to 2 eV in our tests of three dioxides.", "The ground state's two gaps alone don't show whether spin–orbit coupling has inverted the bands.", "r²SCAN can choose the wrong magnetic order, or give one to a crystal that really has none."], "caution": "The crystal's structure or ground state is in some doubt; see the notes after the results.", "values": {"band_gap_eV": 2.88, "gap_type": "indirect", "valence_top_at": "L", "conduction_bottom_at": "Γ", "least_direct_gap_eV": 3.14, "least_direct_gap_at": "L", "band_gap_with_spin_orbit_eV": null}, "structure": {"cell": {"a": 8.607}, "sites": [["K", "8c", 0.25, 0.25, 0.25], ["U", "4a", 0, 0, 0], ["Pu", "4b", 0.5, 0.5, 0.5], ["O", "24e", 0.2422, 0, 0]], "relaxed_in": "r²SCAN", "starting_structure": "a calculated one from the Alexandria database"}, "ground_state": {"method": "r²SCAN", "program": "dft", "energy_above_hull_meV_per_atom": 41, "band_gap_eV": 0.96, "band_gap_with_spin_orbit_eV": 0.68, "magnetic_order": "ferromagnetic"}, "notes_on_the_results": {"notes": ["Both edges belong to the majority spin.", "The remaining notes are on the crystal's structure and ground state.", "The ground state's moments on plutonium are the spins alone, without the orbital moments that spin–orbit coupling brings. The real moments on plutonium, and their order, may be quite different, or they may vanish.", "A distortion to a lower symmetry strains the crystal by up to 0.6% and shifts atoms by up to 0.02 Å, which is averaged out in the structure that is given."]}, "run_times": {"this_property": ["HSE06 single point with band energies, 2 runs (10 atoms, 48 k-points, bands at 3 k-points, spin-polarised): 3.6 to 3.9 min each on 16 vCPUs.", "PBEsol+U single point, 2 runs (10 atoms, 16 k-points, spin-polarised): 15 to 16 s each on 4 vCPUs (Intel Xeon).", "PBEsol+U search for the lowest filling of the orbitals (10 atoms, 16 k-points, spin-polarised, light settings): 90 s on 4 vCPUs (Intel Xeon).", "Together these used 2.1 vCPU-hours."]}}